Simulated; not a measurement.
{"formula": "Cd3BeTe4", "space_group": "I-42m", "property": "effective masses", "method": {"name": "r²SCAN+rVV10 without spin–orbit coupling or phonons, as the bare bands' conductivity masses, averaged over each edge's carriers at 300 K", "program": "The DFT code and BoltzTraP2 26.3.1", "known_error": "In our tests against HSE06 with spin–orbit coupling, r²SCAN's mean masses were 8% off for the electrons of 12 semiconductors and 13% off for the holes of nine, which were mostly too light."}, "notes": ["A carrier's mass is the harmonic mean over directions.", "The distance to the next band is the least at one k-point, among the states within 0.1 eV of the edge.", "Spin–orbit coupling on its heavy atoms can change the masses markedly.", "Spin–orbit coupling splits a degenerate valence top, and can make the holes' density-of-states mass lighter.", "The remaining notes are on the crystal's structure and ground state.", "The gap in r²SCAN+rVV10 is typically 20 to 30% too narrow, by our tests.", "With spin–orbit coupling a gap in r²SCAN+rVV10 is usually too narrow, so it needn't be nearer the real one than the gap without."], "structure": {"cell": {"a": 6.305, "c": 12.497}, "sites": [["Cd", "2a", 0, 0, 0], ["Cd", "4d", 0, 0.5, 0.25], ["Be", "2b", 0, 0, 0.5], ["Te", "8i", 0.2247, 0.2247, 0.3856]], "relaxed_in": "r²SCAN+rVV10", "starting_structure": "a calculated one from the Alexandria database"}, "values": {"electron_mass_mₑ": 0.14, "electron_masses_by_direction_mₑ": {"in the ab plane": 0.13, "along c": 0.15}, "electron_density_of_states_mass_mₑ": 0.13, "effective_density_of_conduction_states_at_300_K_per_cm3": 1.2e+18, "conduction_bottom_at": "Γ", "distance_to_the_next_conduction_band_eV": 0.89, "hole_mass_mₑ": 0.55, "hole_masses_by_direction_mₑ": {"in the ab plane": 0.55, "along c": 0.54}, "hole_density_of_states_mass_mₑ": 1.1, "effective_density_of_valence_states_at_300_K_per_cm3": 3e+19, "valence_top_at": "Γ", "distance_to_the_next_valence_band_eV": 0.0}, "ground_state": {"method": "r²SCAN+rVV10", "program": "dft", "energy_above_hull_meV_per_atom": 15, "magnetic_order": "none"}, "notes_on_the_results": {"notes": ["Two bands meet at the valence top."]}, "run_times": {"this_property": ["r²SCAN+rVV10 single point with band energies (8 atoms, 36 k-points, bands at 27 k-points): 14 s on 4 vCPUs (AMD EPYC).", "r²SCAN+rVV10 single point with band energies, 5 runs (8 atoms, 36 k-points): from 15 s (bands at 120 k-points) to 38 s (bands at 253 k-points) on 16 vCPUs, summing to 2.5 min.", "BoltzTraP2, band interpolation and Boltzmann transport (8 atoms, 4 bands, 622 irreducible k-points): 14 s on 4 vCPUs (AMD EPYC).", "Together these used 42 vCPU-minutes."]}}